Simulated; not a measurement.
{"formula": "SnSe", "space_group": "Pnma", "property": "a calculation that gave no result", "of": {"calculation": "a search for hops in a learned potential", "settings": {"ion": "Se", "by": "interstitial"}}, "method": {"name": "a search for hops in a learned potential, for the crystal as relaxed in r²SCAN+rVV10", "program": "UPET 0.3.1, and the DFT code"}, "caution": "Some of these results are doubtful; see the notes after them.", "structure": {"cell": {"a": 11.528, "b": 4.121, "c": 4.577}, "sites": [["Sn", "4c", 0.1179, 0.25, 0.1162], ["Se", "4c", 0.3536, 0.25, 0.0145]], "relaxed_in": "r²SCAN+rVV10", "starting_structure": "a calculated one from the Materials Project"}, "ground_state": {"method": "r²SCAN+rVV10", "program": "dft", "energy_above_hull_meV_per_atom": 0, "magnetic_order": "none"}, "notes_on_the_results": {"notes": ["No barrier is given for interstitial Se, since the learned potential PET-MAD lets the extra Se bond to another, as a neutral atom would and an ion wouldn't, so it may have missed the ion's own hops. So DFT had no sound path to calculate. The search ran in the learned potential PET-MAD, in a supercell of 64 atoms that repeats every 12.3 Å, with the crystal's lattice held. The interstitial and its saddles were then relaxed again in a cell of 320 atoms (22.1 Å), whose energies are given. The potential has no notion of charge. The interstitial can rest in several forms. Form A is a pair of Se atoms 2.32 Å apart that share one Se site. Form B, which is 0.03 eV higher, is a pair of Se atoms 2.34 Å apart that share one Se site. Form C, which is 0.03 eV higher, is a pair of Se atoms 2.35 Å apart that share one Se site. Form D, which is 0.21 eV higher, is at (0.01, 0.25, 0.84), with 3 Sn at 2.47 to 2.83 Å and 3 Se at 2.89 to 3.23 Å. Energies are counted from the interstitial's lowest form. The interstitial's lowest hops are one from form B to form B, of 1.41 Å along b, with its saddle at 0.08 eV; one from form A to form B, in which 2 atoms move together, by 1.15 and 0.76 Å, at 0.11 eV; one from form A to form C, in which the interstitial only turns in place, 2 atoms moving by 1.19 and 1.15 Å, at 0.12 eV; one from form B to form C, in which 3 atoms move together, by 1.64, 1.19 and 1.03 Å, at 0.13 eV; one from form A to form B, in which 3 atoms move together, by 1.84, 1.27 and 1.03 Å, at 0.19 eV. Of 34 candidate hops, 10 were followed to a saddle, and 4 of those proved to be several hops in a row. As the potential relaxes them, without DFT, the hops that it followed to a saddle cross the crystal in the bc plane at 0.13 eV. That figure doesn't count as a value. Every barrier, place, length and energy here, but the perfect crystal's, comes from structures that the learned potential relaxed and DFT didn't. In the supercell the potential has 0.18 eV for the saddle that limits its own easiest path, and on the same structures, with no atom moved, a second potential, PET-OMat, has 0.16 eV.", "In hindsight, the atoms don't move in step in the hop whose moves are 1.64, 1.19 and 1.03 Å, though they're said to move together. At the top of its path, at least one of them has under a third of the fastest one's pace, for the length of its move.", "The remaining notes are on the crystal's structure and ground state.", "At its size, the gap in r²SCAN+rVV10 is typically 20 to 40% too narrow, by our tests, and can be under half the real one."]}, "run_times": {"this_calculation": ["The learned potential PET-MAD, relaxations and nudged elastic bands for an interstitial's hops (65 atoms, at least 10 paths, minima and saddles relaxed again with 321 atoms): 5.6 min on 16 vCPUs (Intel Xeon)."]}}